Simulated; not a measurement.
{"formula": "Sr3IO7", "space_group": "Cm", "property": "relaxed structure and formation energy", "method": {"name": "r²SCAN", "program": "dft", "known_error": "On oxides and halides in our tests, it missed measured formation enthalpies by 0.07 eV per atom and volumes by 1% on average. Its competing phases and elements may have used any of our builds. Put on one zero, their energies agreed within 0.13 meV per atom in nine of ten, but about one magnetic run in fifty ended in another state."}, "notes": ["A learned potential took the relaxation's first steps, and DFT finished it. No distortion of lower symmetry was looked for, except any that an order of spins or orbitals brings, so the crystal may be unstable against one.", "The values with spin–orbit coupling rest on a further run, with no atom moved and the spins started along c. All the others leave it out.", "The hull is built from a list of measured and predicted phases of these elements, in the same method. Most of those were relaxed by a learned potential and then loosely by DFT, which in a few left the potential's cell as it was.", "A label such as Sr1 counts that element's sites, in the structure's order.", "The formation energy is relative to fcc Sr (ferromagnetic in r²SCAN, unlike the real metal; the moments lower that metal by about 8 meV per Sr atom), solid I₂ and O₂ molecules.", "Our list of phases has no other structure of this formula, so none was compared.", "Its gap is called direct or indirect in the zone of the magnetic cell, which is twice as large as the crystal's primitive cell and folds its bands.", "Where the moments lie on non-metals, the gap in r²SCAN can be far narrower than a hybrid functional's.", "r²SCAN can choose the wrong magnetic order, or give one to a crystal that really has none."], "structure": {"cell": {"a": 8.128, "b": 7.952, "c": 6.237, "beta": 122.29}, "sites": [["Sr", "2a", 0, 0, 0], ["Sr", "4b", 0.0024, 0.28, 0.5056], ["I", "2a", 0.4965, 0, 0.0001], ["O", "2a", 0.3445, 0, 0.1488], ["O", "2a", 0.6559, 0, 0.8605], ["O", "2a", 0.9765, 0, 0.6004], ["O", "4b", 0.1462, 0.3244, 0.2288], ["O", "4b", 0.3455, 0.17, 0.7652]], "relaxed_in": "r²SCAN", "before_relaxation": {"source": "a calculated one from the Alexandria database", "space_group": "Cm", "cell": {"a": 8.187, "b": 8.055, "c": 6.29, "beta": 121.85}, "sites": [["Sr", "2a", 0, 0, 0], ["Sr", "4b", 0.0036, 0.2785, 0.515], ["I", "2a", 0.4982, 0, 0.0103], ["O", "2a", 0.3474, 0, 0.1633], ["O", "2a", 0.6569, 0, 0.8673], ["O", "2a", 0.9736, 0, 0.6021], ["O", "4b", 0.1474, 0.3233, 0.2373], ["O", "4b", 0.3475, 0.1705, 0.7767]]}}, "values": {"formation_energy_eV_per_atom": -1.922, "energy_above_hull_meV_per_atom": 160, "cohesive_energy_eV_per_atom": 4.33, "band_gap_eV": 1.43, "gap_is_direct": false, "least_direct_gap_eV": 1.45, "density_g_per_cm3": 4.89, "volume_Å3_per_atom": 15.49, "magnetic_order": "antiferromagnetic", "kind_of_order_is_decided_in_this_method": true, "net_moment_μB_per_formula_unit": 0.0, "formation_energy_with_spin_orbit_eV_per_atom": -1.914, "band_gap_with_spin_orbit_eV": 1.43, "dimensions_of_bonding": 3, "is_polar": true, "nearest_neighbours_Å": {"I–O": 1.89, "Sr–O": 2.34}, "neighbours": {"Sr1": "7 O (3 at 2.40 to 2.45 and 4 at 2.88 to 2.94 Å)", "Sr2": "7 O at 2.34 to 2.59 Å", "I": "6 O (2 at 1.89, 3 at 1.90 and 1 at 1.91 Å) [IO₆ octahedron, angles 87 to 95°]", "O1 and O2": "1 I at 1.90 to 1.91 Å and 3 Sr at 2.43 to 2.57 Å", "O3": "3 Sr (2 at 2.34 and 1 at 2.40 Å)", "O4": "1 I at 1.90 Å and 3 Sr (1 at 2.57, 1 at 2.59 and 1 at 2.88 Å)", "O5": "1 I at 1.89 Å and 3 Sr (1 at 2.52, 1 at 2.57 and 1 at 2.94 Å)"}, "shortest_distances_of_other_pairs_Å": {"Sr–Sr": 3.5}, "lowest_mixture_of_other_formulas": [{"formula": "Sr5I2O12", "space_group": "Pnma", "share_of_atoms": 0.864, "formation_energy_eV_per_atom": -2.079, "structure_is_by_analogy": true}, {"formula": "SrO2", "space_group": "C2/c", "share_of_atoms": 0.136, "formation_energy_eV_per_atom": -2.097, "structure_is_from": "OQMD"}], "energy_above_that_mixture_meV_per_atom": 160}, "notes_on_the_results": {"notes": ["The lowest orders that were compared lie within 1 meV per magnetic atom of each other, so in this method the crystal would order only below about 10 K, if at all, unless other pairs of spins couple more strongly.", "Through its 7 O, each Sr shares edges with 6 Sr and 2 I, and corners with 2 Sr and 2 I. Through its 6 O, I shares edges with 6 Sr, and corners with 6 Sr.", "The SrO₂ in the mixture lies 9 meV per atom below a measured form, which is in space group I4/mmm (COD 1010114).", "The relaxed crystal is itself among the listed phases, one from Alexandria."]}, "run_times": {"relaxation_and_ground_state": ["The learned potential PET-MAD, first guess at the structure, which DFT may not use (11 atoms): 13 s on 4 vCPUs (AMD EPYC).", "r²SCAN single point (11 atoms, 60 k-points, spin-polarised): 14 s on 4 vCPUs (Intel Xeon 6975P-C).", "r²SCAN single point, 3 runs (spin-polarised): from 14 s (11 atoms, 256 k-points) to 18 s (11 atoms, 245 k-points) on 16 vCPUs (AMD EPYC), summing to 47 s.", "r²SCAN relaxation (11 atoms, 100 k-points, spin-polarised, 6 steps): 45 s on 4 vCPUs (Intel Xeon 6975P-C).", "r²SCAN single point, 7 runs (light settings): from 13 s (11 atoms, 60 k-points) to 35 s (22 atoms, 32 k-points, spin-polarised) on 4 vCPUs (Intel Xeon), summing to 2.6 min.", "r²SCAN single point, 2 runs (22 atoms, 32 k-points, spin-polarised, light settings): 12 to 21 s each on 16 vCPUs (Intel Xeon).", "r²SCAN single point with band energies, 2 runs (22 atoms, 128 k-points, spin-polarised): 28 s (bands at 33 k-points) and 58 s (bands at 77 k-points) on 16 vCPUs (AMD EPYC).", "r²SCAN single point with band energies (22 atoms, 18 k-points, bands at 11 k-points, spin-polarised): 17 s on 4 vCPUs (AMD EPYC 9R45).", "r²SCAN+SOC single point with band energies (22 atoms, 18 k-points, bands at 11 k-points): 3.0 min on 4 vCPUs (AMD EPYC 9R45).", "Together these used 73 vCPU-minutes."]}}